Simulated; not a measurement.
{"formula": "ZnIn2Te4", "space_group": "I-4", "property": "formation and cohesive energy", "units": {"formation energy": "eV per atom", "cohesive energy": "eV per atom"}, "notes": ["These energies are for 0 K, without zero-point motion, and without spin–orbit coupling unless their method names it.", "The starting structure is a calculated one from the Materials Project, with 7 atoms in the primitive cell.", "A method without structure_from relaxed the crystal itself. Its time sums all of its runs on this crystal, with any search of magnetic orders. A method with structure_from starts from that ground state, whose runs its time leaves out, and so does one with relaxed_again_from, which then relaxes the crystal by its own method. Runs on elements and free atoms, which many crystals share, are mostly left out too. Machines differ, so like runs' times can differ severalfold. K-points are counted before symmetry."], "calculated": {"the local density approximation": [{"method": "LDA", "program": "our DFT code", "notes": ["Its PAW files were made for PBE, and in tests two programs' LDA formation energies typically differed by 0.01 eV per atom, and by 0.02 in oxides."], "values": {"formation energy": -0.315}, "vCPU_hours": 0.051, "longest_run": "Our DFT code, LDA single point with band energies (7 atoms, 5×5×5 k-mesh, bands at 97 k-points): 13 s on 4 vCPUs (AMD EPYC)"}], "GGAs": [{"method": "AM05", "program": "VASP 6.6.1", "values": {"formation energy": -0.341}}, {"method": "BLYP", "program": "our DFT code", "values": {"formation energy": -0.456}, "vCPU_hours": 0.084, "longest_run": "Our DFT code, BLYP single point with band energies (7 atoms, 5×5×5 k-mesh, bands at 80 k-points): 14 s on 4 vCPUs (AMD EPYC)"}, {"method": "PBE", "program": "VASP 6.6.1", "values": {"formation energy": -0.378}}, {"method": "PBE", "program": "our DFT code", "values": {"formation energy": -0.381}, "vCPU_hours": 0.077, "longest_run": "Our DFT code, PBE single point with band energies (7 atoms, 5×5×5 k-mesh, bands at 80 k-points): 13 s on 4 vCPUs (AMD EPYC)"}, {"method": "PBEsol", "program": "our DFT code", "values": {"formation energy": -0.322}, "vCPU_hours": 0.052, "longest_run": "Our DFT code, PBEsol single point with band energies (7 atoms, 5×5×5 k-mesh, bands at 97 k-points): 13 s on 4 vCPUs (AMD EPYC)"}, {"method": "PBEsol", "program": "VASP 6.6.1", "values": {"formation energy": -0.32}}, {"method": "revPBE", "program": "our DFT code", "values": {"formation energy": -0.41}, "vCPU_hours": 0.083, "longest_run": "Our DFT code, revPBE single point with band energies (7 atoms, 5×5×5 k-mesh, bands at 80 k-points): 14 s on 4 vCPUs (AMD EPYC)"}, {"method": "RPBE", "program": "our DFT code", "values": {"formation energy": -0.407}, "vCPU_hours": 0.081, "longest_run": "Our DFT code, RPBE single point with band energies (7 atoms, 5×5×5 k-mesh, bands at 80 k-points): 14 s on 4 vCPUs (AMD EPYC)"}], "GGAs with dispersion forces": [{"method": "BEEF-vdW", "program": "VASP 6.6.1", "values": {"formation energy": -0.386}}, {"method": "optB86b-vdW", "program": "VASP 6.6.1", "values": {"formation energy": -0.329}}, {"method": "optB88-vdW", "program": "VASP 6.6.1", "values": {"formation energy": -0.359}}, {"method": "PBE+D3", "program": "our DFT code", "values": {"formation energy": -0.313}, "vCPU_hours": 0.053, "longest_run": "Our DFT code, PBE+D3 single point with band energies (7 atoms, 5×5×5 k-mesh, bands at 97 k-points): 14 s on 4 vCPUs (AMD EPYC)"}, {"method": "rev-vdW-DF2", "program": "VASP 6.6.1", "values": {"formation energy": -0.334}}, {"method": "revPBE+D3", "program": "our DFT code", "values": {"formation energy": -0.28}, "vCPU_hours": 0.041, "longest_run": "Our DFT code, revPBE+D3 single point with band energies (7 atoms, 4×4×4 k-mesh, bands at 62 k-points): 11 s on 4 vCPUs (AMD EPYC)"}, {"method": "rVV10", "program": "VASP 6.6.1", "values": {"formation energy": -0.339}}, {"method": "vdW-DF-cx", "program": "VASP 6.6.1", "values": {"formation energy": -0.304}}, {"method": "vdW-DF2", "program": "VASP 6.6.1", "values": {"formation energy": -0.401}}, {"method": "vdW-DF3-opt2", "program": "VASP 6.6.1", "values": {"formation energy": -0.327}}], "meta-GGAs": [{"method": "LAK", "program": "VASP 6.6.1", "values": {"formation energy": -0.547}}, {"method": "MS2", "program": "VASP 6.6.1", "values": {"formation energy": -0.348}}, {"method": "revTPSS", "program": "VASP 6.6.1", "notes": ["In our tests this functional took one or more elements, which it isn't run on, to energies that seem too low by over 0.1 eV per atom. A compound could do the same."], "values": {"formation energy": -0.317}}, {"method": "r²SCAN", "program": "our DFT code", "values": {"formation energy": -0.506, "cohesive energy": 2.7}, "vCPU_hours": 0.07, "longest_run": "Our DFT code, r²SCAN single point with band energies (7 atoms, 36 k-points, bands at 62 k-points): 21 s on 4 vCPUs (Intel Xeon Platinum 8259CL)"}, {"method": "r²SCAN", "program": "VASP 6.6.1", "values": {"formation energy": -0.506, "cohesive energy": 2.69}}, {"method": "r²SCAN", "program": "ABINIT 10.8.3", "values": {"formation energy": -0.506}}, {"method": "r²SCAN+D3", "program": "our DFT code", "values": {"formation energy": -0.479}, "vCPU_hours": 0.049, "longest_run": "Our DFT code, r²SCAN+D3 single point with band energies (7 atoms, 36 k-points, bands at 62 k-points): 11 s on 4 vCPUs (AMD EPYC)"}, {"method": "r²SCAN+D4", "program": "our DFT code", "values": {"formation energy": -0.491}, "vCPU_hours": 0.046, "longest_run": "Our DFT code, r²SCAN+D4 single point with band energies (7 atoms, 36 k-points, bands at 62 k-points): 11 s on 4 vCPUs (AMD EPYC)"}, {"method": "r²SCAN+rVV10", "program": "our DFT code", "values": {"formation energy": -0.473, "cohesive energy": 2.9}, "vCPU_hours": 0.1, "longest_run": "Our DFT code, r²SCAN+rVV10 single point (7 atoms, 36 k-points, spin-polarised): 29 s on 4 vCPUs (AMD EPYC 7R43)"}, {"method": "SCAN", "program": "VASP 6.6.1", "values": {"formation energy": -0.42}}, {"method": "r²SCAN+rVV10, corrected for spin–orbit coupling", "program": "our DFT code", "structure_from": "r²SCAN+rVV10", "spin_orbit_shift_from": {"formation energy": "r²SCAN+rVV10+SOC in our DFT code"}, "values": {"formation energy": -0.467}, "vCPU_hours": 0.07, "longest_run": "Our DFT code, r²SCAN+rVV10+SOC single point with band energies (7 atoms, 32 k-points, bands at 8 k-points): 34 s on 4 vCPUs (Intel Xeon Platinum 8488C)"}, {"method": "r²SCAN, corrected for spin–orbit coupling", "program": "our DFT code", "structure_from": "r²SCAN", "spin_orbit_shift_from": {"formation energy": "r²SCAN+SOC in our DFT code"}, "values": {"formation energy": -0.5}, "vCPU_hours": 0.052, "longest_run": "Our DFT code, r²SCAN+SOC single point with band energies (7 atoms, 32 k-points, bands at 8 k-points): 15 s on 4 vCPUs (Intel Xeon 6975P-C)"}], "hybrid functionals": [{"method": "B3LYP", "program": "our DFT code", "values": {"formation energy": -0.555}, "vCPU_hours": 0.36, "longest_run": "Our DFT code, B3LYP single point with band energies (7 atoms, 75 k-points, bands at 4 k-points): 44 s on 16 vCPUs (AMD EPYC)"}, {"method": "HSE06", "program": "our DFT code", "values": {"formation energy": -0.509}, "vCPU_hours": 0.36, "longest_run": "Our DFT code, HSE06 single point with band energies (7 atoms, 75 k-points, bands at 3 k-points): 34 s on 16 vCPUs (AMD EPYC)"}, {"method": "HSE06", "program": "VASP 6.6.1", "values": {"formation energy": -0.515}}, {"method": "HSE06+D3", "program": "our DFT code", "values": {"formation energy": -0.435}, "vCPU_hours": 0.39, "longest_run": "Our DFT code, r²SCAN+rVV10 single point (7 atoms, 36 k-points, spin-polarised): 29 s on 4 vCPUs (AMD EPYC 7R43)"}, {"method": "HSEsol", "program": "our DFT code", "values": {"formation energy": -0.478}, "vCPU_hours": 0.66, "longest_run": "Our DFT code, HSEsol relaxation (7 atoms, 3×3×3 k-mesh, 5 steps): 90 s on 16 vCPUs (AMD EPYC)"}, {"method": "PBE0", "program": "our DFT code", "values": {"formation energy": -0.527}, "vCPU_hours": 0.66, "longest_run": "Our DFT code, PBE0 single point with band energies (7 atoms, 75 k-points, bands at 3 k-points): 1.9 min on 16 vCPUs (Intel Xeon)"}, {"method": "r²SCAN0", "program": "our DFT code", "values": {"formation energy": -0.609}, "vCPU_hours": 0.28, "longest_run": "Our DFT code, r²SCAN0 single point with band energies (7 atoms, 75 k-points, bands at 3 k-points): 33 s on 16 vCPUs (AMD EPYC)"}, {"method": "r²SCANh", "program": "our DFT code", "values": {"formation energy": -0.55}, "vCPU_hours": 0.34, "longest_run": "Our DFT code, r²SCANh single point with band energies (7 atoms, 75 k-points, bands at 3 k-points): 33 s on 16 vCPUs (AMD EPYC)"}, {"method": "HSE06, corrected for spin–orbit coupling", "program": "our DFT code", "structure_from": "HSE06", "spin_orbit_shift_from": {"formation energy": "r²SCAN+SOC in our DFT code"}, "values": {"formation energy": -0.503}, "vCPU_hours": 0.24, "longest_run": "Our DFT code, HSE06+SOC single point (7 atoms, 16 k-points): 41 s on 16 vCPUs (AMD EPYC)"}]}, "without_a_value": [{"methods": ["r²SCAN-L in VASP"], "why": "Our set-up doesn't run it."}, {"methods": ["OFR2 in VASP"], "why": "Our set-up doesn't run it."}], "notes_on_the_results": {"notes_on_several_methods": [{"methods": ["PBE+D3", "revPBE+D3", "rVV10", "r²SCAN+D3", "r²SCAN+D4", "HSE06+D3"], "note": "Its formation energy is from hcp Zn (space group P6_3/mmc), fcc In (space group Fm-3m, not its usual form) and trigonal Te (space group P3_121)."}]}}